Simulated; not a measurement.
{"formula": "C26H28CdN4O8", "space_group": "P-1", "property": "surface energy and band edges", "of": {"face": "(-1 1 1)", "termination": "H, with H (out of C3H) at 0.54 Å, C at 0.87 Å, HO (out of H2O2N) at 1.54 Å, H (out of CH3) at 2.23 Å, CH2 (out of CH3) at 2.62 Å, H at 2.95 Å, HO at 3.10 Å, HON (out of H2O2N) at 3.30 Å, CH at 3.47 Å, H at 3.60 Å, CH2 at 4.05 Å, 3 C (out of C3H) at 4.30 Å, N at 4.45 Å, C3H at 4.62 Å and 3 C at 4.97 Å beneath it as cut"}, "method": {"name": "r²SCAN+rVV10 on a slab, with HSE06 for the band edges that are marked so", "program": "dft", "known_error": "In our tests on ten faces, ionisation energies were on average 0.4 eV off in HSE06 and 0.8 in r²SCAN, and up to 1.1 and 1.7 too low (MgO), and seven faces' affinities 0.3 and 0.4 eV off on average, and up to 0.9 and 1.2; the surface energy is untested."}, "notes": ["Layers, chains or molecules can stay where the learned potential left them, with forces under the limit, so the outer atoms' moves are unsure.", "The cut isn't flat, but goes round some atoms.", "The cut breaks only hydrogen bonds, 3.8 H···O (1.81 to 1.88 Å) per nm², for the two new faces together.", "The slab is bare and stoichiometric. A learned potential (PET-OMat) chose its cut and starting positions, from which r²SCAN+rVV10 relaxed it, with its middle held. A reconstruction may have been missed.", "The remaining notes are on the crystal's structure and ground state.", "The gap in r²SCAN+rVV10 is typically 20 to 30% too narrow, by our tests."], "structure": {"cell": {"a": 7.337, "b": 8.698, "c": 11.028, "alpha": 95.07, "beta": 102.85, "gamma": 112.11}, "sites": [["N", "2i", 0.127, 0.2812, 0.994], ["N", "2i", 0.2772, 0.5604, 0.0555], ["H", "2i", -0.0084, 0.312, 0.2058], ["H", "2i", 0.0677, 0.4636, 0.4196], ["H", "2i", 0.0963, 0.1387, 0.7437], ["H", "2i", 0.2493, 0.3401, 0.2643], ["H", "2i", 0.2154, 0.0852, 0.4226], ["H", "2i", 0.2391, 0.3252, 0.5982], ["H", "2i", 0.2292, 0.6837, 0.453], ["H", "2i", 0.3393, 0.5319, 0.4568], ["H", "2i", 0.3161, 0.9326, 1.002], ["H", "2i", 0.3264, 0.6761, 0.1119], ["H", "2i", 0.3553, 0.0151, 0.8831], ["H", "2i", 0.3533, 0.1019, 0.6546], ["H", "2i", 0.4105, 0.6347, 0.6684], ["H", "2i", 0.4477, 0.7691, 0.8847], ["Cd", "1a", 0, 0, 0], ["C", "2i", 0.1507, 0.3972, 0.2149], ["C", "2i", 0.1819, 0.4104, 0.0873], ["C", "2i", 0.1727, 0.2748, 0.7737], ["C", "2i", 0.1908, 0.3511, 0.8948], ["C", "2i", 0.2093, 0.5592, 0.4092], ["C", "2i", 0.2518, 0.38, 0.6936], ["C", "2i", 0.2869, 0.5282, 0.9329], ["C", "2i", 0.3399, 0.048, 0.4576], ["C", "2i", 0.3405, 0.9819, 0.2316], ["C", "2i", 0.3486, 0.5562, 0.733], ["C", "2i", 0.3697, 0.6335, 0.8539], ["C", "2i", 0.4152, 0.0562, 0.5861], ["C", "2i", 0.424, 0.9916, 0.3705], ["O", "2i", 0.2156, 0.0477, 0.2005], ["O", "2i", 0.2009, 0.5608, 0.2803], ["O", "2i", 0.2478, 0.9524, 0.9206], ["O", "2i", 0.402, 0.9096, 0.154]], "relaxed_in": "r²SCAN+rVV10", "starting_structure": "a measured one from the Crystallography Open Database", "slab": {"atoms": 201, "thickness_A": 17.6, "surface_cell": {"a": 9.02, "b": 11.81, "gamma": 88.2}}}, "values": {"surface_energy_J_per_m2": 0.19, "ionisation_energy_eV": 5.34, "electron_affinity_eV": 2.42, "ionisation_energy_hse06_eV": 5.73, "electron_affinity_hse06_eV": 2.05, "gap_at_face_eV": 2.93, "tensile_surface_stress_averaged_over_directions_N_per_m": 0.0, "outer_atoms_move_out_from_slab_middle_A": {"H": -0.41}}, "ground_state": {"method": "r²SCAN+rVV10", "program": "dft", "energy_above_hull_meV_per_atom": 161, "magnetic_order": "none"}, "run_times": {"this_property": ["The learned potential PET-OMat, first guess at the structure, which DFT may not use (67 atoms): 51 s on 4 vCPUs (AMD EPYC).", "The learned potential PET-OMat, screening and relaxations of candidate slabs, 6 runs: from 9 s (at most 128 atoms) to 29 min (at most 200 atoms, 9 faces) on 16 vCPUs, summing to 46 min.", "r²SCAN+rVV10 relaxation in a fixed cell, 6 runs (cell with vacuum): from 94 s (134 atoms, 4 k-points, 12 steps) to 5.6 min (134 atoms, 6 k-points, 18 steps) on 16 vCPUs (Intel Xeon), summing to 18 min.", "r²SCAN+rVV10 single point, 12 runs: from 7 s (67 atoms, 24 k-points) to 81 s (201 atoms, 6 k-points, cell with vacuum) on 16 vCPUs, summing to 7.4 min.", "r²SCAN+rVV10 single point with band energies, 4 runs: from 18 s (67 atoms, 18 k-points, bands at 1 k-point) to 3.3 min (201 atoms, 6 k-points, bands at 17 k-points, cell with vacuum) on 16 vCPUs (Intel Xeon), summing to 9.2 min.", "HSE06 single point with band energies (67 atoms, 18 k-points, bands at 4 k-points): 38 s on 32 vCPUs (Intel Xeon).", "HSE06 single point, 3 runs (134 atoms, 4 k-points, cell with vacuum): 75 s to 4.2 min each on 16 vCPUs, summing to 7.7 min.", "Together these used 24 vCPU-hours.", "These runs were for 3 cuts of its faces together."]}}